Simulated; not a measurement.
{"formula": "Sr3Ta5O15", "space_group": "P4/mbm", "property": "relaxed structure and formation energy", "method": {"name": "r²SCAN", "program": "dft", "known_error": "On oxides and halides in our tests, it missed measured formation enthalpies by 0.07 eV per atom and volumes by 1% on average. Its competing phases and elements may have used any of our builds. Put on one zero, their energies agreed within 0.13 meV per atom in nine of ten, but about one magnetic run in fifty ended in another state."}, "notes": ["A learned potential took the relaxation's first steps, and DFT finished it. No distortion of lower symmetry was looked for, except any that an order of spins or orbitals brings, so the crystal may be unstable against one.", "The values with spin–orbit coupling rest on a further run, with no atom moved. All the others leave it out.", "The hull is built from a list of measured and predicted phases of these elements, in the same method. Most of those were relaxed by a learned potential and then loosely by DFT, which in a few left the potential's cell as it was.", "In our tests the cohesive energies of 22 transition metals missed by 0.4 eV per atom on average, and a compound carries its elements' errors in proportion.", "The states at the Fermi level are averaged over about 0.1 eV.", "A label such as Sr1 counts that element's sites, in the structure's order.", "The formation energy is relative to fcc Sr (ferromagnetic in r²SCAN, unlike the real metal; the moments lower that metal by about 8 meV per Sr atom), bcc Ta and O₂ molecules.", "Our list of phases has no other structure of this formula, so none was compared.", "The relaxed crystal is itself among the listed phases, one from the Materials Project."], "structure": {"cell": {"a": 12.464, "c": 3.946}, "sites": [["Sr", "2a", 0, 0, 0], ["Sr", "4g", 0.1641, 0.6641, 0], ["Ta", "2c", 0, 0.5, 0.5], ["Ta", "8j", 0.0808, 0.21, 0.5], ["O", "2d", 0, 0.5, 0], ["O", "4h", 0.2692, 0.7692, 0.5], ["O", "8i", 0.0832, 0.2055, 0], ["O", "8j", 0.008, 0.6588, 0.5], ["O", "8j", 0.0621, 0.8637, 0.5]], "relaxed_in": "r²SCAN", "before_relaxation": {"source": "a calculated one from the Materials Project", "space_group": "P4/mbm", "cell": {"a": 12.597, "c": 3.979}, "sites": [["Sr", "2a", 0, 0, 0], ["Sr", "4g", 0.1635, 0.6635, 0], ["Ta", "2c", 0, 0.5, 0.5], ["Ta", "8j", 0.08, 0.2102, 0.5], ["O", "2d", 0, 0.5, 0], ["O", "4h", 0.2707, 0.7707, 0.5], ["O", "8i", 0.081, 0.2069, 0], ["O", "8j", 0.0085, 0.6584, 0.5], ["O", "8j", 0.0632, 0.8636, 0.5]]}}, "values": {"formation_energy_eV_per_atom": -3.245, "energy_above_hull_meV_per_atom": 32, "cohesive_energy_eV_per_atom": 7.06, "band_gap_eV": 0.0, "states_at_fermi_level_per_eV_per_atom": 0.11, "unenhanced_sommerfeld_coefficient_mJ_per_K2_per_mol_of_atoms": 0.26, "density_g_per_cm3": 7.63, "volume_Å3_per_atom": 13.33, "magnetic_order": "none", "formation_energy_with_spin_orbit_eV_per_atom": -3.243, "band_gap_with_spin_orbit_eV": 0.0, "states_at_fermi_level_with_spin_orbit_per_eV_per_atom": 0.11, "dimensions_of_bonding": 3, "is_polar": false, "nearest_neighbours_Å": {"Ta–O": 1.97, "Sr–O": 2.71}, "neighbours": {"Sr1": "12 O (8 at 2.72 and 4 at 2.76 Å) [SrO₁₂ cuboctahedron]", "Sr2": "9 O at 2.71 to 3.19 Å [6 more O at 3.42 to 3.48 Å]", "Ta1 and Ta2": "6 O at 1.97 to 2.01 Å [TaO₆ octahedron, angles 83 to 103°]", "O1 and O5": "2 Ta at 1.97 to 2.00 Å (173 to 180° apart) and 2 Sr at 2.72 to 2.89 Å", "O2 and O4": "2 Ta at 1.97 to 2.01 Å (133 to 143° apart) and 2 Sr at 2.71 to 2.77 Å", "O3": "2 Ta at 1.97 Å (176° apart) and 2 Sr at 2.76 and 3.19 Å"}, "shortest_distances_of_other_pairs_Å": {"Sr–Ta": 3.43, "Ta–Ta": 3.69, "Sr–Sr": 3.95}, "lowest_mixture_of_other_formulas": [{"formula": "SrTa2O6", "space_group": "Pnma", "share_of_atoms": 0.704, "formation_energy_eV_per_atom": -3.296, "structure_is_from": "the Materials Project"}, {"formula": "Sr2Ta2O7", "space_group": "Cmcm", "share_of_atoms": 0.287, "formation_energy_eV_per_atom": -3.331, "structure_is_from": "the Materials Project"}, {"formula": "Ta", "space_group": "P-42_1m", "share_of_atoms": 0.009, "formation_energy_eV_per_atom": -0.01, "lies_below_the_elements_reference": true, "structure_is_from": "the Materials Project"}], "energy_above_that_mixture_meV_per_atom": 32}, "notes_on_the_results": {"notes": ["Through its 12 O, Sr1 shares faces with 2 Sr and 8 Ta, and corners with 4 Sr. Through its 9 O, Sr2 shares faces with 2 Sr and 2 Ta, edges with 4 Ta, and corners with 3 Sr and 4 Ta. Through its 6 O, Ta1 shares faces with 4 Sr, and corners with 6 Ta (Ta–O–Ta 143 to 180°). Through its 6 O, Ta2 shares faces with 2 Sr, edges with 2 Sr, and corners with 2 Sr and 6 Ta (Ta–O–Ta 133 to 176°).", "No lower state came from starting with parallel or opposed spins.", "Its Fermi level lies about 0.5 eV above a gap of about 3.1 eV, with 2 electrons between them for every 46 atoms. A functional without exact exchange, or a high symmetry, can spread out a carrier that the real crystal traps."]}, "run_times": {"relaxation_and_ground_state": ["The learned potential PET-MAD, first guess at the structure, which DFT may not use (46 atoms): 15 s on 4 vCPUs (AMD EPYC).", "r²SCAN single point, 8 runs (46 atoms): from 18 s (32 k-points, light settings) to 2.8 min (144 k-points) on 4 vCPUs, summing to 12 min.", "r²SCAN single point, 2 runs (spin-polarised, light settings): 18 s (46 atoms, 32 k-points) and 22 s (92 atoms, 16 k-points) on 16 vCPUs.", "r²SCAN single point, 2 runs (spin-polarised, light settings): 4 s (92 atoms, 16 k-points) and 4 s (46 atoms, 32 k-points) on one H100 GPU.", "r²SCAN relaxation (46 atoms, 90 k-points, 5 steps): 2.0 min on 4 vCPUs (Intel Xeon Platinum 8259CL).", "r²SCAN single point with band energies (46 atoms, 80 k-points, bands at 65 k-points): 7.7 min on 4 vCPUs (AMD EPYC 7R43).", "r²SCAN single point with density of states (46 atoms, 32 k-points, 256-point k-mesh for the density of states): 4 s on one H100 GPU.", "r²SCAN+SOC single point with density of states (46 atoms, 32 k-points, 256-point k-mesh for the density of states): 82 s on 16 vCPUs (AMD EPYC).", "Together these used 2.0 vCPU-hours and 11 s of an H100."]}}